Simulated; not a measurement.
{"formula": "Na4(AsO4)(OH)", "space_group": "Pnma", "property": "effective masses", "method": {"name": "r²SCAN without spin–orbit coupling or phonons, as the bare bands' conductivity masses, averaged over each edge's carriers at 300 K", "program": "The DFT code and BoltzTraP2 26.3.1", "known_error": "We have no test on bands as narrow as its holes', whose masses depend strongly on the functional, and whose real carriers often hop as small polarons, while in our tests the electrons' masses of 12 semiconductors were 8% off HSE06's."}, "notes": ["A carrier's mass is the harmonic mean over directions.", "The distance to the next band is the least at one k-point, among the states within 0.1 eV of the edge.", "Values are capped at 50 mₑ. A heavier mass is only rough, and the interpolation's noise can make it far too light.", "Coordinates of k are in the reciprocal axes of the conventional cell.", "The remaining notes are on the crystal's structure and ground state.", "The gap in r²SCAN is typically 20 to 30% too narrow, by our tests."], "values": {"electron_mass_mₑ": 0.48, "electron_masses_by_direction_mₑ": {"along a": 0.47, "along c": 0.48, "along b": 0.49}, "electron_density_of_states_mass_mₑ": 0.47, "effective_density_of_conduction_states_at_300_K_per_cm3": 8.2e+18, "conduction_bottom_at": "Γ", "distance_to_the_next_conduction_band_eV": 1.83, "hole_mass_mₑ": 26, "hole_masses_by_direction_mₑ": {"along a": 18, "along b": 22, "along c": "over 50"}, "hole_density_of_states_mass_mₑ": 26, "effective_density_of_valence_states_at_300_K_per_cm3": 3.2e+21, "valence_top_at": "near k = (0, 0.41, 0)", "distance_to_the_next_valence_band_eV": 0.0}, "structure": {"cell": {"a": 8.899, "b": 7.38, "c": 8.23}, "sites": [["Na", "4a", 0, 0, 0], ["Na", "4c", 0.1285, 0.25, 0.2609], ["Na", "8d", 0.1281, 0.5147, 0.6526], ["H", "4c", 0.3353, 0.25, 0.4518], ["As", "4c", 0.3618, 0.25, 0.8516], ["O", "4c", 0.0155, 0.25, 0.5233], ["O", "4c", 0.2073, 0.25, 0.9715], ["O", "4c", 0.3838, 0.25, 0.3472], ["O", "8d", 0.1297, 0.5622, 0.2349]], "relaxed_in": "r²SCAN", "starting_structure": "a calculated one from the Materials Project"}, "ground_state": {"method": "r²SCAN", "program": "dft", "energy_above_hull_meV_per_atom": 0, "magnetic_order": "none"}, "notes_on_the_results": {"notes": ["Holes, whose edge lies at a point near k = (0, 0.41, 0): 18.2 mₑ along a, 22.0 along b and 62 along c, with a harmonic mean of 25.8. Their density-of-states mass, with all bands and valleys, is 25.5 mₑ. At the edge's own wavevector, the next band lies 0.01 eV lower. Among the states within 0.1 eV of the edge, that vertical distance falls to zero."]}, "run_times": {"this_property": ["r²SCAN single point with band energies, 5 runs (44 atoms, 3×3×3 k-mesh): from 17 s (bands at 30 k-points) to 61 s (bands at 320 k-points) on 16 vCPUs (AMD EPYC), summing to 3.3 min.", "r²SCAN single point with band energies (44 atoms, 3×3×3 k-mesh, bands at 1 k-point): 19 s on 4 vCPUs (AMD EPYC).", "BoltzTraP2, band interpolation and Boltzmann transport (44 atoms, 21 bands, 216 irreducible k-points): 6 s on 4 vCPUs (AMD EPYC).", "Together these used 55 vCPU-minutes."]}}